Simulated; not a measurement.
{"formula": "Pd5AuTe", "space_group": "P4/mmm", "property": "Mössbauer parameters", "of": {"nucleus": "197Au"}, "method": {"name": "r²SCAN", "program": "dft", "known_error": "Those of linear gold(I) were 11 to 38% too small, and those of square-planar gold(III) up to 1.9 mm/s off, most of all where the measured one is near zero."}, "notes": ["Spin–orbit coupling is left out, which can move the gradients at and beside Au and Te. In our tests it moved some heavy elements' by next to nothing, and Bi's in Bi₂Se₃ by over half."], "values": {"sites": {"Au": {"isomer_shift_mm_per_s": null, "quadrupole_splitting_mm_per_s": 0.1, "Vzz_1e21_V_per_m2": 0.98, "asymmetry": 0, "Vzz_axis": "along c"}}}, "structure": {"cell": {"a": 4.021, "c": 7.453}, "sites": [["Pd", "1a", 0, 0, 0], ["Pd", "4i", 0, 0.5, 0.2678], ["Au", "1c", 0.5, 0.5, 0], ["Te", "1b", 0, 0, 0.5]], "relaxed_in": "r²SCAN", "starting_structure": "a calculated one from the Alexandria database"}, "ground_state": {"method": "r²SCAN", "program": "dft", "energy_above_hull_meV_per_atom": 3, "magnetic_order": "none"}, "notes_on_the_results": {"notes": ["The parameters are for atoms at rest. Velocities are for the γ ray of 77.3 keV. The splitting has the sign of eQVzz, for the ground level's tabulated quadrupole moment Q of +547 mb (Stone, IAEA, INDC(NDS)-0833, 2021).", "At Au the isomer shift comes out as +0.87 mm/s.", "By Löwdin's projections in the DFT code, Au's d orbitals hold 9.75 electrons, and dxy + dx²−y² − (dxz + dyz)/2 − dz² is 0.00, with z along the axis of Vzz. These counts move charge from anions to cations, so they compare only between sites with like neighbours, and to about 0.03 electron. A positive imbalance makes Vzz more positive, but uneven p orbitals, which aren't counted, often outweigh it.", "The isomer shift is against a source in Pt, from the density at the nucleus by a straight line that is fitted to the measured shifts of 12 sites. It misses those by nearly a fifth of their range, so the shift isn't given as a value."]}, "run_times": {"this_property": ["r²SCAN single point with electric field gradients (7 atoms, 3,200 k-points): 2.0 min on 4 vCPUs (Intel Xeon).", "r²SCAN single point with electric field gradients on a coarser k-mesh as a check (7 atoms, 1,452 k-points): 70 s on 4 vCPUs (Intel Xeon).", "r²SCAN single point (7 atoms, 720 k-points): 23 s on 4 vCPUs (AMD EPYC).", "Together these used 14 vCPU-minutes."]}}